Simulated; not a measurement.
{"formula": "GaSb", "space_group": "F-43m", "property": "sound speeds, the Debye temperature, and rough estimates of the thermal conductivity", "method": {"name": "Christoffel's equation for sound, starting from the crystal as relaxed in PBEsol", "program": "dft", "run_in": "PBEsol", "by_quantity": ["Debye temperature, longitudinal speed of sound, transverse speed of sound: PBEsol, from the elastic constants"], "in_general": "The elastic constants, from strained cells in the ground state's own method, give the speeds and the Debye temperature. Cahill's model gives the conductivity of a glass, and Slack's formula a rough one for the crystal, with no scattering calculated and the anharmonicity guessed from Poisson's ratio. In our test on 51 measured crystals, with r²SCAN's elastic constants, Slack's was typically off by a factor of 2.6, either way. The ground state's own program gives the stresses. Our own scripts fit the elastic constants to them, and apply the published formulas."}, "structure": {"cell": {"a": 6.111}, "sites": [["Ga", "4a", 0, 0, 0], ["Sb", "4c", 0.25, 0.25, 0.25]], "relaxed_in": "PBEsol", "starting_structure": "a calculated one from the Materials Project"}, "values": {"longitudinal_sound_speed_of_a_polycrystal_in_km/s": 4.09, "shear_sound_speed_of_a_polycrystal_in_km/s": 2.37, "Debye_mean_of_the_sound_speeds_in_km/s": 2.61, "highest_sound_speed_in_any_direction_in_km/s": 4.33, "lowest_sound_speed_in_any_direction_in_km/s": 1.98, "acoustic_impedance_of_a_polycrystal_in_MRayl": 22.8, "Debye_temperature_from_the_elastic_constants_in_K": 255, "least_lattice_thermal_conductivity_at_300_K_by_Cahill's_model_in_W/(m_K)": 0.5, "lattice_thermal_conductivity_at_300_K_by_Slack's_formula_in_W/(m_K)": null}, "notes_on_the_results": {"notes": ["Sound, from the elastic constants by the DFT code's PBEsol: in a polycrystal 4.09 km/s lengthwise and 2.37 in shear, from a bulk modulus of 51.6 GPa, a shear modulus of 31.4 GPa and a density of 5.57 g/cm³. Its acoustic impedance is 22.8 MRayl.", "The three waves' speeds in km/s are 3.81, 2.67 and 2.67 along a. Over all directions they range from 1.98 to 4.33.", "Debye temperature: 255 K, from a mean speed of 2.61 km/s, which is over the single crystal's directions and weights the slowest waves most.", "Cahill's model gives 0.50 W/(m K) at 300 K for the conductivity that its lattice would have as a glass, which is roughly the least that it could have.", "In PBEsol it is a metal, whose electrons carry and scatter heat, so Slack's estimate is left out."]}, "run_times": {"this_calculation": ["PBEsol relaxation in a fixed cell for the elastic constants, 2 runs (2 atoms, 19×19×19 k-mesh, 3 steps): 18 to 19 s each on 16 vCPUs (Intel Xeon)."]}}